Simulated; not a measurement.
{"material": "amorphous SiO₂/largely crystalline HfO₂ with an oxide layer of 75% Tc and 25% Ba", "family": "dipole layers between amorphous silica and largely crystalline hafnia", "design": {"dopant": "Tc", "codopant": "Ba", "share": 25}, "added_cations_1e14_per_cm2": {"Ba": 1.81, "Tc": 5.44}, "method": "Learned potentials made this structure. NEP89 quenched the two films, and PET-MAD relaxed them, and then, with every mass set to 25 u, melted the middle of the stack at 5000 K, held it at 3200 K for 4.5 ps, cooled it to 1400 K in 9 ps and then to 100 K, and relaxed it. r²SCAN at 500 eV (PAW, Γ point, dipole correction) then relaxed it for up to 12 steps, towards 0.12 eV/Å. Atoms tagged 0 stayed where the potentials put them, and those tagged 2 moved as one body. The undoped stacks' and crystalline oxides' values were calculated beforehand in the DFT code, with the same PAW files. A threshold shift is the vacuum step of a blank, which is the same stack with a layer of HfO₂, less this stack's. In trials with Tc alone, no chain of bonds joined the silica to the hafnia in 8 of 11 cells. The shift of such a cell is that of two separate faces with the oxide between them, and not of a bonded gate stack.", "check_against_measurements": "This method missed its check: for six elements, differences between mean shifts were 0.32 V off, where 0.25 was allowed and predicting no change gives 0.44. That supports a large change's direction, and not its size. The other quantities are unchecked. No measured shift was compared for Ba. No measured shift was compared for Tc.", "limits": "There is no silicon channel, gate metal or fixed charge, and the layer was put at the interface by hand. The potentials have no explicit long-range electrostatics. PET-MAD's energies favour large dipoles more than r²SCAN's do, so it probably exaggerates differences between layers. The slab's free faces can set its gap. The melt's height is fixed by an assumed volume for each oxide, which the added thickness mostly repeats.", "note": "This is one small glass. Its step scatters from glass to glass by 0.6 to 1.2 V, depending on the layer, so only the mean of many is a prediction. A state's shares are as the DFT code divides it among the atoms, and another division would give other shares.", "zero_of_the_shifts": "The blank only adds HfO₂ to HfO₂, which should shift nothing, yet its vacuum step lies 0.26 ± 0.05 V from that of the stack with no layer, for an unknown cause. So the zero of these shifts is unsure by about that much, and those from the blank were mostly more negative than the measured ones.", "r2SCAN": {"vacuum_step_hafnia_less_silica_eV": -0.188, "slab_gap_eV": 1.237, "highest_filled_state_shares": {"O": 0.93, "Si": 0.0, "Hf": 0.05, "Ba": 0.0, "Tc": 0.02}, "lowest_empty_state_shares": {"O": 0.49, "Si": 0.0, "Hf": 0.03, "Ba": 0.0, "Tc": 0.48}, "threshold_shift_V": -1.42, "largest_force_left_eV_per_angstrom": 0.728, "dopants": {"Ba": {"effective_coordination_number": 6.18, "oxygen_bond_angstrom": 2.74, "share_of_its_oxygens_on_Si": 0.5, "share_of_its_oxygens_on_Hf": 0.0}, "Tc": {"effective_coordination_number": 3.96, "oxygen_bond_angstrom": 1.718, "share_of_its_oxygens_on_Si": 0.0, "share_of_its_oxygens_on_Hf": 0.38}}, "Si_O_Si_bridges": 47, "oxygens_on_one_Si": 2, "O_O_bonds": 0}, "structure_from_the_learned_potentials": {"cell_angstrom": [10.5, 10.5, 32.0], "elements": "O O O Si O Si O Si O O O Si Si O Si O Si O O Si O O O Si Si O O O Si Si O Si O Si O Si O Si O Si O O Si O Si O O O O Si O O O O O O O O O O Si O Si O Si O O O O O Si O Hf Hf O Hf O O O O O O Hf O Hf Hf O Hf O Hf O O O O O Hf Hf Hf O O Hf O Hf O O O O Hf Hf O O O Hf O O O Hf O O Hf O O O Hf O O O O O O Hf O Hf O O O Hf O O Hf O O Hf O O O Ba O O Tc O Ba O O Tc Tc Tc Tc O O O O O Tc O O O O O O O O O O O", "tags": "1110100110100011111010010000001110010101011001001011010100111100100011102221121221221211112211121112121211212121221211222122212121112122121212211111111111111111111111111111111", "positions_angstrom": [[2.384, 6.222, 10.25], [3.558, 1.489, 11.798], [5.048, 0.203, 10.096], [3.048, 6.274, 8.671], [6.685, 7.556, 13.688], [3.704, 4.766, 6.205], [3.866, 1.414, 7.716], [3.324, 10.452, 11.34], [9.952, 10.326, 11.851], [5.513, 8.206, 5.591], [4.871, 5.612, 14.26], [8.765, 9.824, 6.523], [5.03, 0.634, 8.532], [2.208, 0.648, 5.767], [0.628, 9.166, 11.642], [4.437, 9.412, 11.969], [5.645, 7.2, 9.221], [9.704, 10.054, 16.296], [8.483, 1.448, 10.074], [8.962, 6.721, 6.714], [2.358, 6.228, 13.017], [8.94, 5.704, 7.994], [10.147, 10.12, 5.679], [1.459, 6.321, 11.623], [7.987, 1.631, 8.51], [7.657, 6.452, 5.744], [0.04, 3.918, 9.151], [5.44, 9.821, 7.641], [5.764, 9.775, 6.034], [8.961, 4.293, 8.791], [2.002, 9.853, 12.212], [5.862, 9.631, 11.099], [0.463, 0.968, 9.649], [3.611, 1.467, 6.115], [2.461, 5.691, 5.602], [3.795, 5.474, 13.028], [8.666, 0.412, 7.713], [6.436, 4.578, 10.755], [1.766, 6.825, 7.849], [1.276, 10.149, 9.28], [6.324, 6.992, 7.788], [7.894, 4.273, 10.057], [3.711, 3.037, 11.338], [6.371, 1.542, 8.583], [6.106, 6.777, 6.182], [5.779, 5.738, 9.865], [8.414, 3.063, 7.861], [5.112, 5.533, 5.779], [2.778, 10.319, 9.803], [1.471, 6.856, 6.24], [6.252, 8.34, 10.181], [0.647, 8.894, 10.058], [4.819, 0.511, 5.439], [0.524, 5.019, 11.519], [8.879, 8.308, 7.119], [4.694, 6.491, 12.099], [3.632, 4.993, 7.826], [3.628, 3.132, 5.793], [0.529, 7.62, 12.13], [10.454, 2.536, 11.496], [9.873, 1.174, 10.834], [6.914, 9.438, 20.899], [1.202, 9.896, 6.185], [1.726, 8.403, 5.706], [6.012, 6.264, 13.129], [1.096, 9.805, 7.79], [4.09, 7.516, 8.869], [7.354, 10.024, 5.707], [6.786, 5.077, 12.28], [2.362, 3.346, 10.43], [0.754, 3.674, 10.626], [10.402, 6.494, 5.973], [4.053, 9.396, 26.127], [9.31, 9.391, 26.139], [5.199, 0.643, 26.561], [3.062, 9.336, 22.376], [6.998, 6.384, 16.778], [0.273, 2.391, 24.743], [2.661, 0.441, 17.652], [5.525, 5.895, 24.742], [5.196, 4.146, 26.556], [8.21, 4.08, 20.715], [4.049, 5.893, 26.127], [8.055, 2.391, 24.556], [5.584, 0.459, 20.906], [1.39, 0.643, 25.025], [4.201, 5.401, 22.776], [8.02, 5.614, 22.382], [1.635, 7.876, 16.208], [6.27, 4.112, 20.001], [0.276, 9.393, 24.744], [8.051, 5.895, 24.556], [1.607, 0.592, 22.898], [1.645, 5.807, 20.833], [9.665, 9.078, 21.291], [1.385, 7.642, 25.021], [0.222, 0.502, 21.198], [2.671, 2.257, 22.411], [6.847, 4.045, 22.957], [2.759, 0.648, 26.5], [5.66, 7.797, 21.209], [10.452, 7.638, 26.554], [0.632, 7.719, 21.043], [5.195, 7.644, 26.558], [2.208, 5.541, 17.603], [4.352, 9.33, 20.685], [8.014, 0.644, 26.518], [8.948, 2.937, 18.888], [4.05, 2.393, 26.129], [6.525, 5.928, 20.942], [2.798, 5.89, 24.538], [10.445, 4.098, 19.302], [1.387, 4.141, 25.022], [2.804, 9.404, 24.54], [4.498, 7.977, 22.762], [5.53, 9.396, 24.748], [8.08, 2.43, 22.305], [1.613, 7.832, 22.794], [2.756, 4.144, 26.495], [9.307, 2.389, 26.139], [0.27, 5.89, 24.739], [7.25, 7.621, 22.777], [8.01, 7.644, 26.513], [6.641, 4.144, 25.038], [10.452, 4.14, 26.557], [6.366, 2.321, 20.881], [2.803, 2.391, 24.538], [4.39, 7.281, 16.665], [2.756, 7.645, 26.49], [6.818, 0.644, 22.811], [8.159, 9.562, 22.51], [3.883, 3.675, 20.797], [9.305, 5.889, 26.138], [9.761, 6.234, 21.538], [8.009, 4.142, 26.512], [8.059, 9.401, 24.557], [0.213, 4.306, 21.24], [10.457, 0.64, 26.559], [1.229, 2.302, 21.022], [6.645, 0.644, 25.042], [8.066, 0.87, 18.151], [5.53, 2.393, 24.749], [6.64, 7.644, 25.039], [9.387, 0.713, 22.73], [5.17, 0.824, 18.88], [9.622, 2.744, 16.905], [3.658, 8.52, 14.516], [3.544, 3.936, 12.672], [0.74, 7.551, 18.94], [1.056, 6.743, 17.382], [9.495, 3.886, 22.778], [8.048, 9.679, 14.05], [0.069, 0.102, 18.987], [5.101, 5.16, 18.463], [4.251, 0.909, 17.361], [3.315, 5.255, 21.407], [8.986, 2.612, 15.251], [5.607, 6.636, 17.68], [7.551, 1.666, 15.23], [9.129, 1.722, 20.52], [1.67, 9.509, 20.849], [1.882, 4.148, 22.675], [4.015, 6.496, 20.409], [9.256, 10.131, 17.949], [10.085, 1.781, 14.264], [4.867, 10.383, 16.095], [8.685, 4.132, 14.599], [5.216, 3.421, 10.76], [10.142, 6.054, 16.786], [4.084, 0.856, 22.182], [8.589, 8.651, 18.374], [7.006, 10.216, 11.96], [7.208, 3.662, 18.378], [5.951, 7.787, 18.915], [4.244, 2.505, 16.84]]}, "structure_after_r2SCAN": {"cell_angstrom": [10.5, 10.5, 32.0], "elements": "O O O Si O Si O Si O O O Si Si O Si O Si O O Si O O O Si Si O O O Si Si O Si O Si O Si O Si O Si O O Si O Si O O O O Si O O O O O O O O O O Si O Si O Si O O O O O Si O Hf Hf O Hf O O O O O O Hf O Hf Hf O Hf O Hf O O O O O Hf Hf Hf O O Hf O Hf O O O O Hf Hf O O O Hf O O O Hf O O Hf O O O Hf O O O O O O Hf O Hf O O O Hf O O Hf O O Hf O O O Ba O O Tc O Ba O O Tc Tc Tc Tc O O O O O Tc O O O O O O O O O O O", "tags": "1110100110100011111010010000001110010101011001001011010100111100100011102221121221221211112211121112121211212121221211222122212121112122121212211111111111111111111111111111111", "positions_angstrom": [[2.377, 6.208, 10.244], [3.573, 1.462, 11.784], [5.102, 0.187, 10.099], [3.048, 6.274, 8.671], [6.602, 7.498, 13.626], [3.704, 4.766, 6.205], [3.866, 1.414, 7.716], [3.352, 10.422, 11.333], [9.975, 10.307, 11.815], [5.513, 8.206, 5.591], [4.837, 5.578, 14.247], [8.765, 9.824, 6.523], [5.03, 0.634, 8.532], [2.208, 0.648, 5.767], [0.656, 9.147, 11.617], [4.471, 9.394, 11.968], [5.645, 7.189, 9.224], [10.341, 9.641, 16.065], [8.495, 1.428, 10.063], [8.962, 6.721, 6.714], [2.314, 6.199, 13.005], [8.94, 5.704, 7.994], [10.147, 10.12, 5.679], [1.438, 6.31, 11.613], [7.987, 1.631, 8.51], [7.657, 6.452, 5.744], [0.04, 3.918, 9.151], [5.44, 9.821, 7.641], [5.764, 9.775, 6.034], [8.961, 4.293, 8.791], [2.029, 9.818, 12.164], [5.902, 9.609, 11.115], [0.498, 0.96, 9.649], [3.611, 1.467, 6.115], [2.461, 5.691, 5.602], [3.731, 5.435, 13.038], [8.666, 0.412, 7.713], [6.427, 4.549, 10.741], [1.766, 6.825, 7.849], [1.318, 10.144, 9.275], [6.324, 6.992, 7.788], [7.892, 4.256, 10.052], [3.693, 3.015, 11.352], [6.371, 1.542, 8.583], [6.106, 6.777, 6.182], [5.792, 5.721, 9.85], [8.414, 3.063, 7.861], [5.112, 5.533, 5.779], [2.829, 10.308, 9.776], [1.471, 6.856, 6.24], [6.267, 8.315, 10.183], [0.687, 8.882, 10.034], [4.819, 0.511, 5.439], [0.495, 5.015, 11.498], [8.879, 8.308, 7.119], [4.652, 6.382, 12.055], [3.632, 4.993, 7.826], [3.628, 3.132, 5.793], [0.495, 7.608, 12.099], [10.435, 2.524, 11.487], [9.889, 1.155, 10.815], [7.842, 9.154, 20.644], [1.202, 9.896, 6.185], [1.726, 8.403, 5.706], [5.96, 6.181, 13.088], [1.096, 9.805, 7.79], [4.09, 7.516, 8.869], [7.354, 10.024, 5.707], [6.79, 5.023, 12.276], [2.347, 3.328, 10.441], [0.743, 3.666, 10.627], [10.402, 6.494, 5.973], [4.978, 9.094, 25.863], [10.235, 9.089, 25.875], [6.125, 0.341, 26.297], [3.974, 9.033, 22.104], [7.475, 6.291, 16.294], [1.199, 2.089, 24.478], [3.967, -0.032, 16.653], [6.451, 5.593, 24.478], [6.121, 3.844, 26.292], [9.138, 3.792, 20.447], [4.974, 5.591, 25.862], [8.981, 2.089, 24.292], [6.512, 0.168, 20.673], [2.316, 0.341, 24.76], [5.132, 5.125, 22.534], [8.938, 5.32, 22.119], [2.098, 7.404, 15.899], [7.213, 3.837, 19.713], [1.202, 9.091, 24.48], [8.976, 5.593, 24.291], [2.529, 0.278, 22.623], [2.564, 5.477, 20.535], [10.601, 8.766, 21.056], [2.311, 7.34, 24.756], [1.14, 0.191, 20.928], [3.592, 1.935, 22.164], [7.768, 3.739, 22.678], [3.685, 0.346, 26.235], [6.586, 7.504, 20.968], [11.378, 7.336, 26.29], [1.556, 7.395, 20.768], [6.121, 7.342, 26.293], [2.798, 5.026, 17.146], [5.282, 9.049, 20.436], [8.939, 0.342, 26.253], [9.86, 2.624, 18.612], [4.976, 2.091, 25.865], [7.444, 5.638, 20.68], [3.724, 5.588, 24.273], [11.354, 3.794, 19.008], [2.312, 3.839, 24.758], [3.73, 9.102, 24.275], [5.408, 7.673, 22.503], [6.456, 9.094, 24.483], [9.011, 2.134, 22.042], [2.543, 7.518, 22.516], [3.682, 3.842, 26.231], [10.233, 2.087, 25.874], [1.196, 5.588, 24.474], [8.167, 7.325, 22.517], [8.936, 7.342, 26.248], [7.566, 3.842, 24.774], [11.378, 3.838, 26.292], [7.31, 2.018, 20.548], [3.729, 2.089, 24.274], [4.88, 7.133, 16.767], [3.682, 7.343, 26.225], [7.733, 0.356, 22.539], [9.086, 9.261, 22.248], [4.834, 3.367, 20.55], [10.23, 5.587, 25.874], [10.68, 5.928, 21.277], [8.935, 3.84, 26.248], [8.985, 9.099, 24.292], [1.116, 4.004, 20.938], [11.382, 0.338, 26.295], [2.161, 2.001, 20.772], [7.571, 0.342, 24.777], [8.852, 0.532, 17.988], [6.455, 2.091, 24.484], [7.566, 7.342, 24.775], [10.312, 0.417, 22.455], [5.958, 0.516, 18.608], [10.615, 2.24, 16.699], [4.1, 8.528, 14.635], [3.504, 3.888, 12.699], [1.578, 7.13, 18.671], [1.659, 6.263, 17.121], [10.43, 3.578, 22.503], [8.335, 9.34, 13.968], [0.934, -0.24, 18.671], [5.954, 4.881, 18.213], [5.563, 0.502, 16.89], [4.236, 4.924, 21.17], [10.196, 2.202, 14.959], [6.276, 6.423, 17.458], [8.64, 1.485, 14.732], [10.081, 1.448, 20.254], [2.591, 9.189, 20.558], [2.859, 3.884, 22.376], [4.896, 6.215, 20.21], [10.033, 9.79, 17.745], [11.354, 1.301, 14.128], [6.516, 9.909, 15.934], [10.18, 3.768, 14.351], [5.19, 3.415, 10.764], [10.653, 5.636, 16.717], [5.011, 0.573, 21.937], [9.44, 8.316, 18.275], [7.058, 10.124, 12.006], [8.14, 3.397, 18.088], [6.84, 7.481, 18.687], [5.693, 2.056, 16.289]]}, "run_times": ["melt and quench of 2 cells with the learned potential PET-MAD, 64 runs (175 atoms): 2,248 to 10,662 s each on 4 vCPUs (AMD EPYC, Intel Xeon).", "r²SCAN relaxation, 127 runs (175 atoms): 218 to 2,602 s each on 16 vCPUs (AMD EPYC, Intel Xeon).", "HSE06 single point, 2 runs (175 atoms): 895 to 1,028 s each on 16 vCPUs (AMD EPYC)."]}